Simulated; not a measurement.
{"formula": "V2MnCo9", "space_group": "P4/mmm", "property": "magnetocrystalline anisotropy and orbital moments", "method": {"name": "r²SCAN with spin–orbit coupling, in the projected form, by second variation, summed by tetrahedra, without the spins' canting", "program": "dft", "known_error": "On 20 ferromagnetic metals in our tests, given their measured structures and orders, it had the measured easy direction for 16 and the anisotropy constant within a factor of two for 10, but another order can reverse its sign. r²SCAN has no unique form for spins that can tilt. On 60 random magnets with small cells, in the DFT code but with smearing, older PAW data and coarser k-meshes, the spin–orbit part in its multicollinear form, which we trust less, differed from the projected form's by a median of 21%, and had the other sign for 6."}, "notes": ["The anisotropy is for 0 K, and includes the dipolar energy. We haven't tested the orbital moments against measurements.", "The remaining notes are on the crystal's structure and ground state.", "r²SCAN puts the magnetic metals Cr, Fe and Co too low in energy beside many of their compounds, so one that has been made can seem unstable, most of all where that element is among its competing phases.", "r²SCAN can give a metal moments that are too large, or that the real one lacks, and can choose the wrong order."], "structure": {"cell": {"a": 3.542, "c": 10.718}, "sites": [["V", "2g", 0, 0, 0.3353], ["Mn", "1a", 0, 0, 0], ["Co", "1c", 0.5, 0.5, 0], ["Co", "2e", 0, 0.5, 0.5], ["Co", "2h", 0.5, 0.5, 0.3372], ["Co", "4i", 0, 0.5, 0.1727]], "relaxed_in": "r²SCAN", "starting_structure": "a calculated one from the Alexandria database"}, "values": {"anisotropy_constant_MJ_per_m3": -0.5, "anisotropy_energy_meV_per_magnetic_atom": -0.035, "easy_plane_at_right_angles_to": "c", "direction_is_clear_of_the_k_point_error": true, "field_that_turns_it_out_of_the_plane_T": 1.1, "spin_magnetisation_T": 1.16, "orbital_moments_μB": {"spins along c": {"V": -0.02, "Mn": 0.015, "Co1": 0.07, "Co2": 0.055, "Co3": 0.05, "Co4": 0.07}, "spins along a": {"V": -0.018, "Mn": 0.017, "Co1": 0.078, "Co2": 0.054, "Co3": 0.058, "Co4": 0.068}}}, "ground_state": {"method": "r²SCAN", "program": "dft", "energy_above_hull_meV_per_atom": 91, "magnetic_order": "ferrimagnetic"}, "notes_on_the_results": {"notes": ["In the calculated order, spins are opposed in all of the Co4–V pairs at 2.48 Å and in none of the Co2–Co3 pairs at 2.49 Å. An element's sites are numbered as they come in the structure. The real crystal's pattern can be another.", "Spin–orbit coupling is added to the collinear state by second variation. In r²SCAN the spin moments within atomic spheres are V −1.28, Mn 3.54, Co1 1.84, Co2 1.25, Co3 1.34, Co4 1.66 μB. The magnetic atoms are taken to be those of V, Mn, Co1, Co2, Co3 and Co4.", "The spins lie in the plane at right angles to c. Along c they cost 0.0348 meV per magnetic atom more, so K = −0.50 MJ/m³, to within about 0.02 from the k-points and how they are summed.", "In meV per magnetic atom, the energy along a less that along c is made of −0.0167 from spin–orbit coupling in second variation with smearing, −0.0019 from removing the smearing and −0.0161 from the dipolar fields between the atoms (without a sample's shape). Half the change in each element's spin–orbit energy is V −0.0001, Mn −0.0001, Co −0.0159. That splits what two elements cause together equally between them, and would add up to the first part if second order were exact.", "Orbital moments are means over a site's atoms, projected on orthogonalised (Löwdin) atomic orbitals, in second variation, and positive where parallel to the atom's spin.", "As a magnet it has no easy axis, and so no magnetic hardness.", "The dipolar part is summed over the spin density of the run without spin–orbit coupling. It leaves out each atom's field on itself, taking an atom to be all the points that lie nearest to it. With touching spheres as the atoms, it would be −0.0160 meV per magnetic atom, in place of −0.0161.", "In its projected form, r²SCAN sees the spin density only along the direction that is being tested, so a tilt of the spins away from that direction has no exchange field. Symmetry lets the spins cant when they lie along some of these directions. The projected form leaves out the energy of that canting, which can exceed the whole anisotropy, and reverse its sign.", "The finest k-mesh has 2,304 points. The directions' energies are summed on it by tetrahedra, which have no smearing but converge more slowly with the k-mesh. The density, the spin and orbital moments and the elements' shares have a Gaussian smearing of 0.1 eV. The PAW data and the cutoff, of 561 eV, are the defaults of the DFT code."]}, "run_times": {"this_property": ["r²SCAN single point (12 atoms, 288 k-points, spin-polarised): 36 s on 4 vCPUs (Intel Xeon).", "NumPy and SciPy, dipolar sum over the spin density: 7 s on 4 vCPUs (Intel Xeon).", "r²SCAN single point with force-theorem magnetic anisotropy, continued from the converged state (12 atoms, 288 k-points, 2,304-point k-mesh for the non-self-consistent bands, spin-polarised): 4.7 min on 4 vCPUs (Intel Xeon).", "Together these used 21 vCPU-minutes."]}}